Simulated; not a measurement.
{"formula": "La3GaO6", "space_group": "Cmc2_1", "property": "dielectric response", "method": {"name": "r²SCAN perturbation theory, at 0 K", "program": "dft", "known_error": "In our tests against measurements, in r²SCAN, electronic permittivities of main-group and closed-shell compounds were typically 4% too high (65 crystals), and static ones under 20 were 4% off (85, mostly measured at room temperature)."}, "notes": ["The indices and the reflectance, at normal incidence, hold well below the gap and above the vibrations, and the polarisability is by Clausius and Mossotti's relation. A single permittivity is a mean over directions, and the single index and the reflectance follow from the mean electronic permittivity. The principal indices are listed lowest first, and the birefringence is their spread.", "Tensors have x along a and y in the plane of a and b, and a Born tensor is that of the atom at its site's listed position, with a row for each direction of the field. An element's sites are numbered in the structure's order.", "The listed frequencies are harmonic, at Γ and transverse, with each degenerate set given once. Stability away from Γ wasn't calculated.", "The static permittivity is for a cell that keeps its shape, so it leaves out any part from a piezoelectric strain.", "The remaining notes are on the crystal's structure and ground state.", "The gap in r²SCAN is typically 20 to 30% too narrow, by our tests."], "structure": {"cell": {"a": 9.403, "b": 11.829, "c": 5.684}, "sites": [["La", "4a", 0, 0.1053, 0], ["La", "8b", 0.1937, 0.3929, 0.0375], ["Ga", "4a", 0, 0.3085, 0.5751], ["O", "4a", 0, 0.286, 0.2537], ["O", "4a", 0, 0.4547, 0.6992], ["O", "8b", 0.1516, 0.2402, 0.7364], ["O", "8b", 0.159, 0.0114, 0.2719]], "relaxed_in": "r²SCAN", "starting_structure": "a calculated one from the Materials Project"}, "values": {"static_permittivity": 17.3, "electronic_permittivity": 4.03, "ionic_permittivity": 13.3, "refractive_index": 2.01, "principal_refractive_indices": [1.997, 2.002, 2.021], "birefringence": 0.024, "reflectance_below_the_gap": 0.112, "electronic_polarisability_Å3_per_formula_unit": 18.9, "static_permittivity_tensor": [[18.5, 0, 0], [0, 17.0, 0], [0, 0, 16.4]], "electronic_permittivity_tensor": [[4.01, 0, 0], [0, 3.99, 0], [0, 0, 4.08]], "born_charges_e": [{"site": "La1", "mean": 3.99, "tensor": [[3.88, 0, 0], [0, 3.99, -0.19], [0, -0.15, 4.09]]}, {"site": "La2", "mean": 4.09, "tensor": [[4.19, 0.4, 0.22], [0.34, 4.05, -0.05], [0.17, -0.07, 4.02]]}, {"site": "Ga", "mean": 2.65, "tensor": [[2.41, 0, 0], [0, 2.57, -0.08], [0, 0.01, 2.97]]}, {"site": "O1", "mean": -2.4, "tensor": [[-2.13, 0, 0], [0, -2.22, -0.03], [0, -0.07, -2.84]]}, {"site": "O2", "mean": -2.3, "tensor": [[-2.3, 0, 0], [0, -2.55, 0.16], [0, 0.23, -2.05]]}, {"site": "O3", "mean": -2.4, "tensor": [[-2.35, 0.33, 0.07], [0.36, -2.61, -0.3], [0.18, -0.31, -2.24]]}, {"site": "O4", "mean": -2.66, "tensor": [[-2.77, -0.08, -0.17], [-0.08, -2.34, -0.18], [-0.16, -0.15, -2.87]]}], "infrared_active_frequencies_cm-1": [95, 102, 106, 110, 121, 125, 128, 141, 153, 154, 164, 179, 185, 192, 212, 218, 225, 229, 267, 268, 268, 285, 286, 287, 295, 299, 302, 302, 339, 344, 354, 357, 381, 450, 482, 505, 516, 538, 541, 547, 581, 599, 623, 641], "permittivity_that_each_adds": [0.07, 0.0, 0.25, 0.04, 0.0, 0.01, 0.04, 2.16, 0.32, 1.33, 1.38, 0.04, 0.0, 0.14, 0.14, 0.08, 0.0, 0.02, 0.62, 0.26, 0.03, 0.98, 1.56, 0.54, 0.81, 0.38, 0.53, 0.53, 0.1, 0.08, 0.35, 0.0, 0.09, 0.0, 0.0, 0.0, 0.0, 0.15, 0.02, 0.15, 0.12, 0.0, 0.0, 0.0], "other_optical_frequencies_cm-1": [65, 111, 131, 137, 159, 192, 237, 298, 301, 326, 378, 486, 563], "highest_polar_longitudinal_frequency_cm-1": 644}, "ground_state": {"method": "r²SCAN", "program": "dft", "energy_above_hull_meV_per_atom": 0, "magnetic_order": "none"}, "notes_on_the_results": {"notes": ["Of the 13.3 that the ions add to the mean permittivity, 2.16 comes from the vibration at 141 cm⁻¹ (kinetic energy 36% Ga, 36% La and 28% O), 1.56 from that at 286 cm⁻¹ (83% O and 12% Ga) and 1.38 from that at 164 cm⁻¹ (44% Ga, 36% La and 21% O). The lowest vibration that adds 0.1 or more is at 106 cm⁻¹ (93% La), and adds 0.25. The polar vibrations' mean frequency, weighted by what each adds and taken over inverse squares, is 194 cm⁻¹.", "The lowest optical vibration's kinetic energy is 82% La and 11% Ga, and the highest one's 97% O."]}, "run_times": {"this_property": ["r²SCAN DFPT Γ-point phonons, permittivity and Born charges with their ground state (20 atoms, 32 k-points, 128-point k-mesh for the field's response in a reduced basis): 9.5 min on 16 vCPUs (AMD EPYC)."]}}